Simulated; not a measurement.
{"formula": "NaNbO2F2", "space_group": "P2_1/c", "property": "elastic stiffness", "method": {"name": "r²SCAN, from the stresses under strains of about 1% with the atoms relaxed, at 0 K", "program": "dft", "known_error": "In our tests of r²SCAN on semiconductors and insulators without moments, the bulk modulus was typically 6% from the measured one (167 crystals), and the shear modulus 4%, mostly too high (57)."}, "notes": ["The constants are the independent ones, in Voigt's notation, with x along a and y in the plane of a and b.", "The first three moduli are a polycrystal's, as Hill's means of Reuss's and Voigt's bounds, and they give the sound speeds and the Debye temperature. The hydrostatic bulk modulus is a single crystal's, in the limit of zero pressure. The minimum conductivity is Cahill's estimate of what vibrations alone would carry in the same solid fully disordered, at high temperature, and isn't the crystal's.", "An elastically stable crystal can still have unstable vibrations.", "The remaining notes are on the crystal's structure and ground state.", "In a wide-gap oxide of Ti, V, Nb, Ta, Mo or W, the gap in r²SCAN is typically 0 to 15% below the measured edge of absorption, by our tests."], "caution": "Some of these results are doubtful; see the notes after them.", "values": {"bulk_modulus_GPa": 48.6, "shear_modulus_GPa": 19.2, "young_modulus_GPa": 51.0, "poisson_ratio": 0.32, "elastically_stable": true, "elastic_constants_GPa": {"C11": 53.3, "C12": 27.6, "C13": 37.2, "C22": 104, "C23": 28.8, "C33": 122, "C44": 35.8, "C55": 20.9, "C66": 5.5, "C15": 0.1, "C25": 8.8, "C35": -4.5, "C46": -4.5}, "density_g_per_cm3": 3.88, "hydrostatic_bulk_modulus_GPa": 45.3, "bulk_modulus_bounds_GPa": [45.3, 51.8], "shear_modulus_bounds_GPa": [13.7, 24.8], "universal_anisotropy_index": 4.2, "bulk_over_shear_modulus": 2.52, "young_moduli_along_x_y_z_GPa": [38.3, 84.9, 93.4], "linear_compressibilities_along_x_y_z_per_TPa": [14.3, 5.26, 2.54], "longitudinal_sound_speed_km_per_s": 4.37, "transverse_sound_speed_km_per_s": 2.23, "mean_sound_speed_km_per_s": 2.5, "debye_temperature_K": 314, "minimum_lattice_thermal_conductivity_W_per_m_K": 0.88}, "structure": {"cell": {"a": 7.939, "b": 5.383, "c": 7.599, "beta": 101.64}, "sites": [["Na", "4e", 0.1444, 0.2239, 0.3748], ["Nb", "4e", 0.3447, 0.7309, 0.1789], ["O", "4e", 0.3224, 0.648, 0.9435], ["O", "4e", 0.4549, 0.0671, 0.7906], ["F", "4e", 0.1198, 0.5576, 0.1886], ["F", "4e", 0.1903, 0.0267, 0.1176]], "relaxed_in": "r²SCAN", "starting_structure": "a calculated one from the Materials Project"}, "ground_state": {"method": "r²SCAN", "program": "dft", "energy_above_hull_meV_per_atom": 0, "magnetic_order": "none"}, "notes_on_the_results": {"notes": ["The crystal is so anisotropic that its polycrystal's shear modulus, and what follows from that, is only a rough guide."]}, "run_times": {"this_property": ["r²SCAN relaxation in a fixed cell for the elastic constants, 9 runs (24 atoms, 60 k-points): from 18 s to 36 s (both of those: 7 steps) on 16 vCPUs (AMD EPYC), summing to 3.6 min."]}}